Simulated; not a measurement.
{"formula": "Hf2IrGa", "space_group": "P2_1/m", "property": "optical response and colour of a metal", "method": {"name": "r²SCAN", "program": "dft", "known_error": "In our tests on 21 metals, its reflectance near 633 nm missed the measured one by 4 percentage points in the median, but by 19 to 28 in copper, TiN and AuAl₂, and in an earlier test by 38 in VN."}, "notes": ["The spectrum is that of independent particles, without local fields or spin–orbit coupling. The free electrons' damping isn't calculated, but taken as 0.1 eV. The transitions between bands are smeared by 0.1 eV, and their lifetimes, which would smooth peaks and dips, are left out.", "A reflectance is a flat surface's at normal incidence, and the colour is that of its mirror reflection in daylight. They and ε are means over polarisations. The film is free-standing and has that mean ε, and the sunlight is AM1.5G. The sphere is far smaller than the wavelength, and a value for a range is a mean over photon energy.", "The lowest plasmon is taken as the first energy at which ε₁ rises through zero with an ε₂ under 2, or under 5 if that zero is sharp. The strongest peak of energy loss can lie far higher. Over 8 eV ε₁ often grazes zero, so the plasmon can be many eV wide, and another zero could have counted. Its energy hasn't been tested against measurement."], "structure": {"cell": {"a": 5.433, "b": 4.225, "c": 6.901, "beta": 110.45}, "sites": [["Hf", "2e", 0.1936, 0.25, 0.4349], ["Hf", "2e", 0.2348, 0.25, 0.9165], ["Ir", "2e", 0.6524, 0.25, 0.2936], ["Ga", "2e", 0.6828, 0.25, 0.7838]], "relaxed_in": "r²SCAN", "starting_structure": "a calculated one from the Alexandria database"}, "values": {"unscreened_plasma_energy_of_free_electrons_eV": 2.46, "least_unscreened_plasma_energy_over_polarisations_eV": 1.92, "polarisation_of_plasmon_and_onset": "in the direction in which the crystal conducts best", "lowest_plasmon_eV": 15.81, "interband_onset_eV": null, "reflectance_percent": {"450 nm": 46, "550 nm": 51, "633 nm": 50, "650 nm": 50}, "permittivity_at_633_nm": {"ε1": 5.2, "ε2": 19}, "interband_ε2": {"0.5 eV": 55, "0.75 eV": 41, "1 eV": 34, "1.25 eV": 29, "1.5 eV": 22, "2 eV": 19, "3 eV": 13, "5 eV": 11}, "colour_CIELAB": {"L*": 76, "a*": -2, "b*": 4, "C*": 4}, "sunlight_absorbed_by_an_opaque_piece_percent": 47, "daylight_through_a_10_nm_film_percent": 24, "width_of_hyperbolic_range_eV": 0.0, "absorption_of_a_small_sphere_in_water_um2_per_um3": {"400 to 700 nm": 14, "700 to 1350 nm": 4.9}, "mean_interband_ε2_from_800_to_2500_nm": 35}, "ground_state": {"method": "r²SCAN", "program": "dft", "energy_above_hull_meV_per_atom": 4, "magnetic_order": "none"}, "notes_on_the_results": {"notes": ["The free electrons' plasma energy is 2.46 eV (3.1 at 4° from c, 2.2 along b and 1.9 nearly perpendicular to the bc plane). The plasmon is given for light polarised in the direction in which the crystal conducts best. That polarisation's ε₁ first rises through zero at 0.80 eV, but with an ε₂ of 42 that is too damped to count as a plasmon. The lowest zero that is sharp, or has little loss, is the plasmon at 15.81 eV.", "For light polarised in the direction in which the crystal conducts best, the ε₂ of the transitions between bands is already over 1 at 0.3 eV, the lowest energy that is looked at, so no onset is given. A clear window, in which it stays under 1 just above the plasmon, is looked for only where the plasmon lies under 5 eV.", "At 633 nm, by axis, ε is −1.2 + 21i at 9° from c, 6.0 + 17i nearly perpendicular to the bc plane and 11 + 20i along b. Depending on the polarisation, the reflectance runs from 46 to 56%, a contrast of 9 points by the unrounded values.", "The absorption of a small sphere of it in water has no strong, clear peak between 0.5 and 5 eV, but rises to 41 μm² per μm³ by 5 eV. The sphere's plasmon needs ε₁ near −3.5 and a small ε₂.", "From 1.25 eV to 2.99 eV, ε₁ is negative for one polarisation and positive for another, and that is the widest of several such stretches. But to count as hyperbolic it has to be larger in size than ε₂ in both, and no such range is 0.05 eV wide. Within that stretch it comes nearest at 2.48 eV, where ε is −3.1 + 15i at 7° from c and 4.5 + 14i nearly perpendicular to the bc plane."]}, "run_times": {"this_property": ["r²SCAN single point with independent-particle optics (8 atoms, 420 k-points, 210-point k-mesh for the optics, 157 bands, k·p interpolation between the k-points): 2.6 min on 4 vCPUs (AMD EPYC)."]}}